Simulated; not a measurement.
{"material": "amorphous HfSiO₄", "defect": "Pb in place of Hf", "method": "These results are calculated by density functional theory, in the hybrid HSE06 unless a key names another functional. The film is modelled by 6 periodic cells, with no surface, which were chosen from 8 for a low energy, a wide gap and few dangling bonds. First the learned potential PET-MAD-S 1.6 quenched them from the melt at about 70 K/ps, with springs to keep hot anions from pairing. r²SCAN then aged each by keeping whichever of over 100 local disturbances lowered it, and r²SCAN+rVV10 relaxed it to zero stress. Plain r²SCAN then relaxed its atoms once more. Each site is a random Hf atom of a cell. The film only relaxes about the defect, and isn't melted or annealed with it, so an impurity that was there during growth may be bonded otherwise. Our plane-wave PAW DFT code relaxed each charge at fixed volume and spin, first in r²SCAN (500 eV) from distorted starts and from the neighbouring charges' structures, and then in HSE06 (450 eV) from the best of those, at Γ. Spin–orbit coupling and zero-point motion are left out. Charged cells have Kumagai and Oba's correction, and vertical levels that of Gake et al., both in our own code, with the film's dielectric constants from perturbation theory in r²SCAN, at Γ in one to three of its cells.", "known_error": "In our tests, mostly on vacancies, H and main-group guests in oxides and nitrides, a site's thermodynamic level in HSE06 moved by 0.05 eV in VASP at the same structures (root mean square), by 0.2 in a cell four times as large, and by 0.2 with 60% more starts, which moved a mean of six sites by 0.1. Most hardly moved, and a few by 1 eV or more. Those starts moved HSE06's vertical levels by 0.4 eV, and formation energies in both HSE06 and r²SCAN by 0.2, apart from two sites in Si₃N₄. Where we compared them, HSE06's gaps of such cells lay from about 1.5 eV under measured ones (SiO₂ and AlN) to about 1 over (Nb₂O₅), so whether a level near an edge is in a real film's gap isn't settled.", "check_against_measurements": "In HSE06, eleven vertical levels in amorphous oxides were 0.9 eV from measured absorption, photoemission and detrapping energies (root mean square), which misses our bar of 0.6, though an absorption also has the attraction that these leave out. The error in a change was 1.2 eV, against 2.1 for predicting none. HSE06's thermodynamic levels in two silicate glasses failed against redox potentials in melts: under 80% of pairs were in order, and changes were worse than predicting none. A melt compensates each charge and these cells don't, and the errors follow the defect's charge, by about 1 eV for each unit.", "definitions": "A level is the Fermi level at which two relaxed charges are equal in energy, whatever barrier lies between them. A vertical level keeps the atoms of its first charge, and has no attraction between electron and hole. Each method's edges are its own highest filled and lowest empty levels of the same cell with nothing added. They can be tail states, and they and the film's own traps can lie on the miscoordinated atoms that a fast quench leaves. U is the level at which a charge gains an electron less that at which it loses one. It is given only at sites where every carrier is on or beside the defect, and the spin on the Pb changes in both steps with no bond between anions made or broken, so its mean needn't be the difference of the mean levels. A carrier counts as spread if under about half of it lies in a sphere of 15 atoms' volume. So small a cell can't hold a shallow, hydrogen-like state. A state with no unpaired electron is spin-restricted. Each method has its own state of each charge, which is the lowest that it found, except that one with a spread carrier has to be 0.7 eV lower to count, and one with a carrier trapped elsewhere 0.5 eV. Charges that weren't tried can be lower, as the film itself can trap further carriers. A bond is any contact within 0.45 Å of the covalent radii's sum that no third atom bridges at over 80°. Formation energies have the Fermi level at the method's own valence edge, and exchange atoms with fcc Pb and hcp Hf. They leave out what the glass itself gained, where undoing the defect shows a gain. If the Pb held all the change, its formal valence would be the charge plus 4. An atom's spin or share is that in its Voronoi cell.", "charges_tried": ["+1", "0", "−1", "−2"], "site": "5 of 6", "place_angstrom": [3.83, 9.63, 4.35], "bonds_of_the_Hf_that_was_there_in_r2scan": "O at 1.93, O at 1.97, O at 2.02, O at 2.06, O at 2.18 Å", "the_host_cells_atoms_by_number_of_bonds_in_r2scan": {"Hf": {"5": 5, "6": 9, "7": 4}, "O": {"2": 40, "3": 29, "4": 3}, "Si": {"4": 18}}, "structure_before_relaxing_made_from_the_r2scan_host": {"lattice_angstrom": [[11.917, 0.089, -0.048], [0.1, 10.959, -0.023], [-0.044, -0.022, 11.707]], "positions_angstrom": {"Hf1": [8.77, 1.28, 11.3], "Hf2": [3.52, 7.93, 1.06], "Hf3": [5.63, 10.28, 0.23], "Hf4": [7.26, 10.35, 9.0], "Hf5": [11.68, 1.98, 4.82], "Hf6": [6.43, 8.06, 6.2], "Hf7": [4.87, 8.41, 9.19], "Hf8": [7.52, 6.52, 8.94], "Hf9": [10.15, 3.34, 2.2], "Hf10": [7.11, 8.44, 2.9], "Hf11": [7.24, 3.29, 9.19], "Hf12": [11.33, 5.19, 5.19], "Hf13": [0.29, 3.2, 10.49], "Hf14": [1.76, 10.79, 9.39], "Hf15": [8.92, 8.49, 11.28], "Hf16": [0.06, 0.48, 0.44], "Hf17": [10.35, 4.05, 7.98], "O18": [3.36, 3.97, 8.41], "O19": [3.06, 6.53, 9.05], "O20": [10.43, 0.71, 10.25], "O21": [10.52, 1.32, 3.08], "O22": [12.01, 10.23, 8.63], "O23": [5.75, 6.94, 8.07], "O24": [9.33, 9.65, 9.22], "O25": [10.73, 4.71, 10.14], "O26": [1.11, 6.04, 4.98], "O27": [8.04, 8.33, 4.79], "O28": [8.25, 10.84, 2.82], "O29": [1.53, 7.56, 7.08], "O30": [10.36, 8.79, 5.96], "O31": [9.82, 6.41, 4.9], "O32": [5.85, 2.89, 10.71], "O33": [8.52, 4.91, 8.46], "O34": [10.9, 3.3, 6.06], "O35": [6.68, 6.6, 2.67], "O36": [0.69, 7.6, 9.62], "O37": [2.1, 0.93, 7.92], "O38": [6.04, 6.36, 5.38], "O39": [10.88, 8.17, 11.49], "O40": [10.05, 0.55, 7.5], "O41": [5.52, 9.01, 1.8], "O42": [1.62, 1.9, 5.44], "O43": [7.21, 8.32, 9.88], "O44": [6.12, 0.85, 1.35], "O45": [4.07, 4.96, 10.86], "O46": [11.17, 2.48, 0.46], "O47": [8.79, 6.39, 10.75], "O48": [5.72, 9.12, 4.58], "O49": [7.51, 0.25, 7.24], "O50": [1.34, 0.48, 1.91], "O51": [11.59, 3.72, 3.56], "O52": [8.39, 8.41, 1.4], "O53": [8.7, 1.75, 5.4], "O54": [8.72, 2.66, 7.79], "O55": [5.89, 9.38, 7.68], "O56": [8.45, 2.06, 1.49], "O57": [3.17, 10.62, 5.87], "O58": [5.26, 4.59, 3.55], "O59": [1.71, 7.49, 0.34], "O60": [3.64, 10.64, 0.53], "O61": [10.53, 9.63, 3.43], "O62": [11.61, 11.06, 5.31], "O63": [3.98, 2.03, 6.62], "O64": [7.8, 10.4, 11.31], "O65": [11.17, 5.58, 7.12], "O66": [5.84, 3.29, 7.88], "O67": [8.3, 7.44, 7.07], "O68": [1.64, 4.57, 10.28], "O69": [4.63, 8.21, 11.17], "O70": [11.74, 2.81, 8.69], "O71": [3.7, 0.37, 3.22], "O72": [0.91, 9.76, 11.18], "O73": [3.19, 7.84, 5.03], "O74": [5.96, 4.7, 0.99], "O75": [5.39, 10.35, 9.91], "O76": [4.39, 4.5, 6.05], "O77": [10.21, 10.81, 1.0], "O78": [7.63, 1.3, 9.68], "O79": [8.87, 3.71, 3.67], "O80": [2.84, 9.01, 8.9], "O81": [6.82, 2.05, 3.62], "O82": [2.78, 9.19, 2.49], "O83": [6.51, 5.19, 10.09], "O84": [8.66, 3.46, 10.85], "O85": [9.91, 4.9, 1.0], "O86": [6.94, 3.88, 5.46], "O87": [0.75, 8.63, 4.77], "O88": [1.23, 1.33, 10.74], "O89": [4.13, 6.35, 1.94], "Si90": [8.7, 1.27, 6.96], "Si91": [7.29, 1.24, 2.34], "Si92": [7.84, 2.89, 4.58], "Si93": [0.51, 8.15, 11.15], "Si94": [2.66, 1.13, 6.41], "Si95": [5.55, 4.38, 11.16], "Si96": [5.65, 4.84, 5.11], "Si97": [10.5, 10.73, 8.84], "Si98": [9.23, 7.66, 5.71], "Si99": [9.9, 10.86, 2.62], "Si100": [9.46, 4.92, 11.15], "Si101": [11.31, 9.56, 4.89], "Si102": [1.93, 7.63, 8.61], "Si103": [4.38, 3.44, 7.26], "Si104": [5.5, 5.56, 2.29], "Si105": [2.92, 10.8, 1.99], "Si106": [3.04, 4.97, 9.63], "Si107": [1.69, 7.47, 5.45], "Pb108": [3.83, 9.63, 4.35]}}, "gap_in_hse06_ev": 5.92, "gap_in_r2scan_ev": 4.71, "levels": [{"charges": "+1/0", "above_valence_edge_in_hse06_ev": 0.09, "below_conduction_edge_in_hse06_ev": 5.83, "above_valence_edge_in_r2scan_ev": -0.17, "notes_on_hse06": ["Here the spin changes on the atoms beside the Pb, and hardly on the Pb itself."]}, {"charges": "0/−1", "above_valence_edge_in_hse06_ev": 3.11, "below_conduction_edge_in_hse06_ev": 2.81, "above_valence_edge_in_r2scan_ev": 2.14}, {"charges": "−1/−2", "above_valence_edge_in_hse06_ev": 2.33, "below_conduction_edge_in_hse06_ev": 3.59, "above_valence_edge_in_r2scan_ev": 1.55}, {"charges": "0/−2", "above_valence_edge_in_hse06_ev": 2.72, "below_conduction_edge_in_hse06_ev": 3.2, "above_valence_edge_in_r2scan_ev": 1.85}], "vertical_levels": [{"from_charge": "+1", "to_charge": "0", "above_valence_edge_in_hse06_ev": 1.83, "below_conduction_edge_in_hse06_ev": 4.09}, {"from_charge": "0", "to_charge": "−1", "above_valence_edge_in_hse06_ev": 5.11, "below_conduction_edge_in_hse06_ev": 0.81}, {"from_charge": "−1", "to_charge": "0", "above_valence_edge_in_hse06_ev": 0.59, "below_conduction_edge_in_hse06_ev": 5.33}, {"from_charge": "−1", "to_charge": "−2", "above_valence_edge_in_hse06_ev": 3.59, "below_conduction_edge_in_hse06_ev": 2.33}, {"from_charge": "−2", "to_charge": "−1", "above_valence_edge_in_hse06_ev": 1.25, "below_conduction_edge_in_hse06_ev": 4.67}], "u_by_charge_in_hse06_ev": {"−1": -0.78}, "states_in_hse06": [{"charge": "+1", "unpaired_electrons": 1, "carriers": "on or beside the defect", "lowest_of_the_charges_tried_at_fermi_levels": "below 0.09 eV", "formation_energy_in_r2scan_ev": 8.73, "correction_included_in_hse06_ev": 0.12, "bonds_of_the_added_Pb": "O at 2.01, O at 2.04, O at 2.07, O at 2.19, O at 2.21 Å", "atoms_with_most_spin": [{"atom": "O57", "spin": 0.77, "from_the_added_atom_angstrom": 2.2, "bonds": "Si at 1.67, Pb at 2.19 Å"}, {"atom": "O71", "spin": 0.12, "from_the_added_atom_angstrom": 2.1, "bonds": "Si at 1.64, Pb at 2.07 Å"}], "other_minima": [{"uncorrected_energy_over_this_in_hse06_ev": -0.48, "unpaired_electrons": 1, "carriers": "some trapped elsewhere in the film"}, {"uncorrected_energy_over_this_in_hse06_ev": 0.08, "unpaired_electrons": 1}], "unpaired_electrons_tried_in_either_method": [1], "starts": {"HSE06": 3, "r²SCAN": 16}, "largest_force_ev_per_angstrom": 0.025, "relaxed_positions_of_atoms_that_moved_over_0.15_angstrom": {"Hf5": [11.52, 2.02, 4.82], "O42": [1.48, 2.13, 5.46], "O57": [2.85, 10.8, 5.69], "O60": [3.68, 10.78, 0.58], "O71": [3.57, 0.38, 3.32], "O73": [3.25, 7.82, 5.19], "Si94": [2.51, 1.36, 6.39], "Pb108": [3.87, 9.51, 4.25]}}, {"charge": "0", "unpaired_electrons": 0, "lowest_of_the_charges_tried_at_fermi_levels": "above 0.09 eV and below 2.72 eV", "formation_energy_in_r2scan_ev": 8.57, "bonds_of_the_added_Pb": "O at 2.02, O at 2.05, O at 2.08, O at 2.08, O at 2.29 Å", "unpaired_electrons_tried_in_either_method": [0], "starts": {"HSE06": 2, "r²SCAN": 9}, "largest_force_ev_per_angstrom": 0.014, "relaxed_positions_of_atoms_that_moved_over_0.15_angstrom": {"O57": [3.01, 10.59, 6.08]}}, {"charge": "−1", "unpaired_electrons": 1, "carriers": "on or beside the defect", "formation_energy_in_r2scan_ev": 10.71, "correction_included_in_hse06_ev": 0.13, "bonds_of_the_added_Pb": "O at 2.10, O at 2.13, O at 2.13, O at 2.53 Å", "atoms_with_most_spin": [{"atom": "Pb108", "spin": 0.33}, {"atom": "O57", "spin": 0.25, "from_the_added_atom_angstrom": 2.1, "bonds": "Si at 1.61, Pb at 2.10 Å"}, {"atom": "O48", "spin": 0.12, "from_the_added_atom_angstrom": 2.1, "bonds": "Hf at 2.06, Pb at 2.13, Hf at 2.22 Å"}], "unpaired_electrons_tried_in_either_method": [1], "starts": {"HSE06": 1, "r²SCAN": 12}, "largest_force_ev_per_angstrom": 0.031, "relaxed_positions_of_atoms_that_moved_over_0.15_angstrom": {"Hf1": [8.64, 1.23, 11.41], "Hf2": [3.25, 7.5, 0.77], "Hf3": [5.54, 10.77, 0.29], "Hf9": [10.36, 3.4, 2.26], "Hf14": [1.96, 10.75, 9.6], "O19": [2.89, 6.41, 8.87], "O21": [10.69, 1.34, 3.16], "O22": [12.11, 10.41, 8.79], "O28": [8.34, 11.0, 2.89], "O32": [5.67, 2.9, 10.66], "O35": [6.45, 6.72, 2.52], "O36": [0.63, 7.67, 9.48], "O37": [2.39, 0.89, 8.14], "O39": [10.74, 8.12, 11.34], "O41": [5.95, 9.34, 1.49], "O42": [1.61, 1.87, 5.68], "O44": [6.7, 1.21, 1.02], "O46": [11.36, 2.55, 0.59], "O50": [1.45, 0.41, 1.75], "O51": [11.76, 3.71, 3.69], "O52": [8.57, 8.33, 1.52], "O56": [8.78, 2.21, 1.61], "O57": [3.12, 10.56, 6.0], "O59": [1.41, 7.2, 0.2], "O60": [3.34, 10.64, -0.34], "O69": [4.46, 7.83, 11.06], "O71": [4.17, 0.49, 1.82], "O72": [0.81, 9.67, 11.26], "O73": [3.2, 7.73, 4.92], "O75": [5.49, 10.27, 10.0], "O79": [9.08, 3.77, 3.79], "O81": [6.94, 2.22, 3.59], "O82": [2.95, 9.16, 1.83], "O89": [3.92, 6.16, 1.98], "Si91": [7.54, 1.44, 2.36], "Si92": [7.96, 2.99, 4.62], "Si93": [0.37, 8.1, 11.03], "Si94": [2.72, 1.09, 6.57], "Si105": [2.95, 10.72, 1.27], "Pb108": [3.7, 9.67, 4.19]}}, {"charge": "−2", "unpaired_electrons": 0, "carriers": "on or beside the defect", "lowest_of_the_charges_tried_at_fermi_levels": "above 2.72 eV", "formation_energy_in_r2scan_ev": 12.26, "correction_included_in_hse06_ev": 0.58, "bonds_of_the_added_Pb": "O at 2.17, O at 2.23, O at 2.29 Å", "unpaired_electrons_tried_in_either_method": [0, 2], "starts": {"HSE06": 1, "r²SCAN": 18}, "largest_force_ev_per_angstrom": 0.02, "relaxed_positions_of_atoms_that_moved_over_0.15_angstrom": {"Hf1": [8.66, 1.23, 11.41], "Hf2": [3.23, 7.39, 0.65], "Hf3": [5.53, 10.83, 0.24], "Hf5": [11.72, 1.94, 5.02], "Hf6": [6.38, 8.17, 6.09], "Hf9": [10.38, 3.38, 2.29], "Hf14": [1.97, 10.78, 9.58], "Hf15": [8.77, 8.37, 11.44], "O19": [2.79, 6.41, 8.9], "O21": [10.68, 1.32, 3.21], "O22": [12.13, 10.46, 8.72], "O24": [9.42, 9.76, 9.04], "O28": [8.34, 10.99, 2.9], "O29": [1.42, 7.65, 6.99], "O32": [5.62, 2.91, 10.67], "O35": [6.32, 6.77, 2.5], "O36": [0.53, 7.7, 9.44], "O37": [2.43, 1.07, 8.27], "O39": [10.7, 8.12, 11.36], "O40": [10.16, 0.7, 7.47], "O41": [6.0, 9.41, 1.42], "O42": [1.6, 1.83, 5.78], "O44": [6.74, 1.21, 0.99], "O45": [3.93, 5.05, 10.83], "O46": [11.35, 2.52, 0.61], "O47": [8.64, 6.29, 10.86], "O50": [1.45, 0.33, 1.73], "O51": [11.77, 3.67, 3.74], "O52": [8.55, 8.29, 1.61], "O56": [8.8, 2.19, 1.62], "O57": [3.17, 10.54, 6.23], "O59": [1.36, 7.16, 0.12], "O60": [3.33, 10.67, -0.43], "O64": [7.99, 10.31, 11.24], "O69": [4.5, 7.79, 11.0], "O71": [4.14, 0.5, 1.71], "O72": [0.77, 9.66, 11.22], "O74": [5.81, 4.71, 0.96], "O75": [5.52, 10.27, 9.98], "O78": [7.52, 1.29, 9.78], "O79": [9.06, 3.77, 3.77], "O81": [6.93, 2.22, 3.56], "O82": [2.97, 9.07, 1.59], "O84": [8.54, 3.45, 10.96], "O87": [0.77, 8.54, 4.63], "O89": [3.83, 6.1, 1.96], "Si91": [7.55, 1.43, 2.35], "Si93": [0.31, 8.1, 11.0], "Si94": [2.75, 1.07, 6.68], "Si95": [5.4, 4.42, 11.12], "Si97": [10.59, 10.86, 8.84], "Si104": [5.31, 5.55, 2.26], "Si105": [2.95, 10.65, 1.19], "Pb108": [3.56, 9.79, 4.24]}}]}